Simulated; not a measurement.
{"formula": "Cs2Ba3Cu2Sb2S10", "space_group": "C2/m", "property": "Bader charges", "method": {"name": "r²SCAN+rVV10, with Bader's analysis of the density", "program": "our DFT code", "known_error": "In our tests on over 100 crystals, our DFT code's and VASP's mean charges of an element differed by 0.01 e in the median, and by about 0.3 e at most, in perchlorates, where our DFT code's match a calculation with all the electrons."}, "notes": ["Sites are numbered by element in the order of the structure's list, and are given only where an element's atoms differ by 0.05 e or more.", "A Bader charge is not an oxidation state: in a salt it's usually smaller, and in an alloy it also counts how the atoms share the space.", "Our own script averages the atoms' charges, and gives any maximum of the density on a bond between two like atoms of a non-metal or metalloid to those atoms.", "The values leave out spin–orbit coupling.", "The remaining notes are on the crystal's structure and ground state.", "r²SCAN+rVV10 puts Cu's and Ag's filled d levels too high, so such a compound's gap is typically 0.6 to 1.1 eV too narrow, and can close."], "structure": {"cell": {"a": 16.109, "b": 7.41, "c": 9.362, "beta": 116.67}, "sites": [["Cs", "4i", 0.2888, 0, 0.0665], ["Ba", "2a", 0, 0, 0], ["Ba", "4i", 0.1655, 0, 0.5117], ["Cu", "4h", 0, 0.2923, 0.5], ["Sb", "4i", 0.4336, 0, 0.7772], ["S", "4i", 0.3844, 0, 0.4906], ["S", "8j", 0.063, 0.1448, 0.7359], ["S", "8j", 0.1677, 0.2554, 0.2267]], "relaxed_in": "r²SCAN+rVV10", "starting_structure": "a calculated one from the Open Quantum Materials Database"}, "values": {"mean_charges_e": {"Cs": 0.8, "Ba": 1.51, "Cu": 0.46, "Sb": 1.1, "S": -0.92}, "charges_of_unlike_sites_e": {"S1": -0.96, "S2": -0.7, "S3": -1.13}, "mean_basin_volumes_Å3": {"Cs": 33.5, "Ba": 26.2, "Cu": 13.2, "Sb": 24.8, "S": 27.8}}, "ground_state": {"method": "r²SCAN+rVV10", "program": "our DFT code", "energy_above_hull_meV_per_atom": 0, "magnetic_order": "none"}, "run_times": {"this_property": ["Our DFT code, r²SCAN+rVV10 single point with Bader charges (19 atoms, 100 k-points): 22 s on 16 vCPUs (AMD EPYC)."]}}